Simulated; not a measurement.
{"formula": "C24H19NO5S", "space_group": "P1", "property": "band gap under pressure", "method": {"name": "r²SCAN+rVV10, from cells of slightly less and more volume with the shape and atoms relaxed, at 0 K", "program": "dft", "known_error": "In our tests of r²SCAN on nine mostly stiff crystals without moments, the gap's dE/d ln V was on average 1.0 eV from the measured one and its dE/dP 7 meV per GPa, though a soft crystal's error per GPa can be many times that."}, "notes": ["Its molecules, chains or layers are only weakly bound to one another, so the modulus, and any slope per GPa, is rough.", "The remaining notes are on the crystal's structure and ground state.", "In a crystal of molecules, the gap in r²SCAN+rVV10 was typically 35 to 45% narrower than by G₀W₀ in our tests."], "caution": "Some of these results are doubtful; see the notes after them.", "values": {"gap_slope_with_pressure_meV_per_GPa": -96.9, "gap_slope_with_log_volume_eV": 1.23, "least_direct_gap_slope_with_log_volume_eV": 0.3, "hydrostatic_bulk_modulus_GPa": 12.7}, "structure": {"cell": {"a": 5.606, "b": 8.32, "c": 10.769, "alpha": 82.67, "beta": 80.82, "gamma": 75.78}, "sites": [["C", "1a", 0, 0, 0], ["C", "1a", 0.0187, 0.5561, 0.0834], ["C", "1a", 0.0308, 0.9019, 0.7955], ["C", "1a", 0.25, 0.9215, 0.0073], ["C", "1a", 0.2777, 0.8218, 0.8024], ["C", "1a", 0.2939, 0.0551, 0.1934], ["C", "1a", 0.3248, 0.2534, 0.7833], ["C", "1a", 0.3738, 0.9363, 0.1124], ["C", "1a", 0.3857, 0.8291, 0.9083], ["C", "1a", 0.4232, 0.0663, 0.2979], ["C", "1a", 0.4209, 0.1991, 0.6663], ["C", "1a", 0.6196, 0.2698, 0.6091], ["C", "1a", 0.6629, 0.4721, 0.2746], ["C", "1a", 0.6724, 0.3771, 0.6835], ["C", "1a", 0.6759, 0.426, 0.1536], ["C", "1a", 0.7583, 0.9406, 0.4109], ["C", "1a", 0.8088, 0.6108, 0.4332], ["C", "1a", 0.8286, 0.5602, 0.301], ["C", "1a", 0.8468, 0.4838, 0.6548], ["C", "1a", 0.8531, 0.4687, 0.0574], ["C", "1a", 0.8924, 0.7661, 0.439], ["C", "1a", 0.8921, 0.9896, 0.8951], ["C", "1a", 0.9845, 0.4886, 0.52], ["C", "1a", 1.0077, 0.6005, 0.2047], ["H", "1a", 0.0535, 0.3662, 0.4849], ["H", "1a", 0.1364, 0.6702, 0.2234], ["H", "1a", 0.1539, 0.5928, 0.0086], ["H", "1a", 0.1271, 0.1528, 0.185], ["H", "1a", 0.1726, 0.2184, 0.8469], ["H", "1a", 0.3847, 0.7531, 0.7251], ["H", "1a", 0.3462, 0.1146, 0.6236], ["H", "1a", 0.548, 0.8461, 0.1231], ["H", "1a", 0.5778, 0.7649, 0.9138], ["H", "1a", 0.5201, 0.442, 0.3482], ["H", "1a", 0.5428, 0.3603, 0.134], ["H", "1a", 0.6162, 0.9807, 0.4899], ["H", "1a", 0.6161, 0.6241, 0.477], ["H", "1a", 0.7172, 0.2465, 0.5158], ["H", "1a", 0.6986, 0.0491, 0.8906], ["H", "1a", 0.8877, 1.0229, 0.3943], ["H", "1a", 0.8588, 0.4386, 0.9617], ["H", "1a", 0.8894, 0.0668, 0.0776], ["H", "1a", 0.9456, 0.8933, 0.714], ["O", "1a", 0.1937, 0.5587, 0.5154], ["O", "1a", 0.2404, 0.8247, 0.4986], ["O", "1a", 0.3492, 0.1698, 0.3741], ["O", "1a", 0.6388, 0.9495, 0.3017], ["O", "1a", 0.8714, 0.5761, 0.7291], ["N", "1a", 0.1045, 0.7359, 0.4819], ["S", "1a", 0.4727, 0.3904, 0.8236]], "relaxed_in": "r²SCAN+rVV10", "starting_structure": "a measured one from the Crystallography Open Database"}, "ground_state": {"method": "r²SCAN+rVV10", "program": "dft", "energy_above_hull_meV_per_atom": 296, "band_gap_eV": 2.72, "magnetic_order": "none"}, "notes_on_the_results": {"notes": ["With 2% less and more volume (steps of 0.02 in ln V), and the shape and atoms relaxed, the pressure changes by +0.28 and −0.23 GPa, which is a bulk modulus of 12.7 GPa. Each 1% of volume changes a by 0.23%, b by 0.47% and c by 0.25%, and the angles too.", "The r²SCAN+rVV10 gap changes by −25 meV when squeezed and by +24 meV when stretched, so dE/d ln V is 1.23 eV and dE/dP is −96.9 meV per GPa.", "The least direct gap changes by −6 meV when squeezed and by +6 meV when stretched, so its dE/d ln V is 0.30 eV and its dE/dP is −23.7 meV per GPa.", "A slope of under 1 eV in the volume is within the method's error, so even its sign is unsure.", "The remaining notes are on the crystal's structure and ground state.", "Its volume ends 7% smaller than in the measured structure from which it began. The calculation leaves out thermal and zero-point expansion."]}, "run_times": {"this_property": ["r²SCAN+rVV10 relaxation in a fixed cell, 9 runs (50 atoms, 96 k-points): from 59 s (1 step) to 3.8 min (10 steps) on 16 vCPUs (Intel Xeon), summing to 25 min.", "r²SCAN+rVV10 single point with band energies, 3 runs (50 atoms, 24 k-points): from 22 s (bands at 37 k-points) to 32 s (bands at 41 k-points) on 16 vCPUs (Intel Xeon), summing to 82 s.", "Together these used 7.1 vCPU-hours."]}}